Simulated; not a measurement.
{"formula": "Gd2Ti2O7", "space_group": "C2/m", "property": "refractive index and optical absorption", "method": {"name": "r²SCAN by independent particles, moved to HSE06's gap, without excitons, local fields, phonons or spin–orbit coupling", "program": "dft", "known_error": "We have no test on magnets, and in our tests on 54 other crystals with direct gaps over 1.2 eV, it missed the refractive index measured below the gap by 3% on average."}, "notes": ["In a magnet one shift for all transitions is crude, and those within an ion's own shell, which colour many such crystals, are missing. r²SCAN misplaces the f levels of Gd, so the transitions from or to them are unreliable.", "The onsets share the error of HSE06's gap. In our tests on 35 oxides of early transition metals to which it gave over 4 eV, HSE06's gap was always wider than the measured one, mostly an edge of absorption, by 1.0 eV on average.", "Coordinates of k are in the reciprocal axes of the conventional cell.", "The remaining notes are on the crystal's structure and ground state.", "In a wide-gap oxide of Ti, V, Nb, Ta, Mo or W, the gap in r²SCAN is typically 0 to 15% below the measured edge of absorption, by our tests.", "r²SCAN can choose the wrong magnetic order, or give one to a crystal that really has none."], "structure": {"cell": {"a": 6.938, "b": 9.421, "c": 5.216, "beta": 101.39}, "sites": [["Gd", "4g", 0, 0.3078, 0], ["Ti", "4i", 0.2406, 0, 0.4067], ["O", "2c", 0, 0, 0.5], ["O", "4i", 0.4159, 0, 0.7219], ["O", "8j", 0.2366, 0.1607, 0.2117]], "relaxed_in": "r²SCAN", "starting_structure": "a calculated one from the Alexandria database"}, "values": {"refractive_index_at_long_wavelengths": 1.93, "electronic_permittivity": 3.74, "refractive_index_at_589_nm": 1.97, "refractive_index_at_589_nm_by_polarisation": {"at 10° from c": 1.96, "along b": 1.98, "nearly perpendicular to the bc plane": 1.98}, "birefringence_at_long_wavelengths": 0.018, "birefringence_at_589_nm": 0.02, "abbe_number": 34, "onset_of_direct_absorption_at_1_per_μm_eV": 5.76, "onset_above_band_gap_eV": 0.13, "onset_of_direct_absorption_at_10_per_μm_eV": 5.82, "direct_absorption_at_589_nm_per_μm": 0, "efficiency_of_an_ideal_solar_cell_0.5_μm_thick_by_direct_absorption_percent": 0.0}, "measured": ["Measured on Gd2Ti2O7 (Fd-3m): refractive index 2.34 (film, approximate)."], "ground_state": {"method": "r²SCAN", "program": "dft", "energy_above_hull_meV_per_atom": 44, "magnetic_order": "antiferromagnetic"}, "notes_on_the_results": {"notes": ["Every transition is moved up by 1.33 eV, which makes the least direct gap 5.76 eV, as in HSE06. The band gap in HSE06 is 5.63 eV, and without phonons nothing is absorbed between the two.", "The transition across r²SCAN's least direct gap, at the zone-boundary point k = (0, 1, 0.5), is allowed: its Kane energy 2|p|²/m is 1.17 eV, as a mean over polarisations.", "The polarisations' onsets lie close together: their spread, from where one reaches 1 per μm to where all do, is 0.06 eV.", "Up to 13 eV, the mean ε₂, smoothed, has peaks of 4.5 at 6.0 eV, 4.7 at 7.4 eV and 5.3 at 9.1 eV.", "The remaining notes are on the crystal's structure and ground state.", "The crystal lies 44 meV per atom above another structure of this formula, one from the Materials Project in space group Fd-3m."]}, "run_times": {"this_property": ["HSE06 single point with band energies (11 atoms, 36 k-points, bands at 8 k-points, spin-polarised): 31 s on 16 vCPUs (AMD EPYC).", "r²SCAN single point with independent-particle optics, 2 runs (11 atoms, 240 k-points, spin-polarised): 45 s (1 k-point for the optics, 55 empty bands) and 5.2 min (70 empty bands) on 16 vCPUs (AMD EPYC).", "Together these used 1.7 vCPU-hours."]}}